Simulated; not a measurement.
{"property": "core-level binding energies and their shifts (XPS)", "surface": "bare Co(0001)", "species": "HfF4 (hafnium tetrafluoride), adsorbed whole. Its Hf is bonded to 2 Co of the surface; 2 of its F are each bonded to 1 Co of the surface.", "structure_from": "r²SCAN+rVV10 in our DFT code relaxed it, after a search with a learned potential. It's the lowest structure found in which the adsorbate stays whole, and its reactions, which may lead lower, weren't searched for. In that functional it lies at -0.91 eV from the clean slab and the free adsorbate.", "series": ["Core levels after adsorption of compounds of Hf on bare Co(0001), changing the ligands", "Core levels after adsorption of the compounds MF4 on bare Co(0001), changing the central atom M", "Core levels after adsorption of HfF4 on the close-packed faces of bare metals, changing the metal", "Core levels after adsorption of HfF4 on the metals, nitrides and oxides that meet in selective deposition, changing the surface"], "slab": "The slab was cut from the bulk crystal, with 4 atomic layers. The lowest 2 are held at the bulk's places. Here its cell has 64 Co, Hf and 4 F in all, on 0.84 nm², which makes 1.19 of the added species per nm².", "definition": "A binding energy is the energy that takes one electron out of that atom's core shell, with the other electrons relaxed and the nuclei held, as in the main line of an X-ray photoelectron spectrum (XPS). It counts from the Fermi level. For a shift from a gas, the clean face's work function is added. A shift is this line less the other, so that a positive one is a higher binding energy. Its initial-state part is the change in the depth of the shell's Kohn–Sham level without a hole, and its final-state part is the rest, which is negative where the hole is better screened. Satellites, multiplets and vibrations are left out.", "method": "Plane-wave PAW DFT in VASP 6.6.1, in r²SCAN, RPBE and PBEsol, all on that one structure, with a cutoff of 450 eV, real-space projectors, Gaussian smearing of 0.15 eV, a shifted 3×3 mesh, and the Coulomb kernel cut off across the vacuum. The PAW files are Co, Hf_sv_GW and F. Each energy is the difference of two self-consistent total energies, with and without the hole (ΔSCF). The hole is spherical and has no spin, and the rest of the core is frozen. The runs are spin-polarised, with a free moment. The electron goes to the Fermi level. Our own classical correction, for a charge and its mirror image with the calculated dipole, takes out the repulsion of the hole's periodic images. Charges are Bader's, from critic2, and count the hole's own. They're only a rough guide to a shift, since a hole makes its atom's basin swell, and the border between two atoms of one element moves easily. So a species' gain of Bader electrons overstates what the hole draws from the slab, most of all where its atom is bonded to the surface. A bond here is a distance within about 0.4 Å of the sum of two covalent radii.", "scale": "The calculation gives only differences, so each functional is made to match one measured line of each element, which no shift depends on: Hf 4f7/2 at 14.2 eV from the Fermi level in hafnium (as given by the X-Ray Data Booklet); F 1s at 694.31 eV in HF gas (as given by Beach, 1985); Co 2p3/2 at 778.06 eV from the Fermi level in CoTe₂ (as given by Shelke et al., 2025).", "known_errors": "Our lab check was on faces of metals, clean and with atoms or small molecules. r²SCAN missed 19 measured shifts of the substrate's own top atoms by 0.07 eV on average, or 20% of their mean size (RPBE by 0.06 eV and PBEsol by 0.06 eV), and by 0.1 at most, and had the right sign in 15 of the 15 of 0.2 eV or more. It missed 34 binding energies by 0.20 eV on average, or 0.05% (RPBE by 0.26 eV and PBEsol by 0.27 eV), and by 0.7 at most. In a change of those from one species or surface to another it missed by 0.29 eV, or 23% of the changes' mean size. That met our own marks. It had no case like this one, with such a species on this sort of substrate, so these values' errors may be larger. A transition metal's own line in a compound is less sure: r²SCAN missed 6 measured shifts of Ti, Cr, Fe and Co between gases by 0.45 eV on average, or 18% (HSE06 by 0.30 eV). The scale of Hf and Co is set in a metallic crystal, and carries over to other materials less well. On such scales r²SCAN's binding energies of gases were off from measurements by -0.1 to +0.1 eV for Sn, -1.2 to -0.3 eV for Ti, -1.1 to -0.3 eV for Cr, +0.3 to +0.4 eV for Fe and +0.2 to +0.9 eV for Co (at most 0.3%), and no other element was tested. A distance between such a line and another element's has that error too, and shifts between like compounds should be surer. On the molecules by which we chose the PAW files, r²SCAN's shifts differed on average from those of all-electron PySCF, whose whole core relaxes, by 0.04 eV for Hf (2%; 3 molecules; 0.25 eV in the final-state part alone), 0.03 eV for F (3%; 8 molecules; 0.01 eV in the final-state part alone) and 0.04 eV for Co (5%; 2 molecules; 0.17 eV in the final-state part alone). In tests on Al, Cu or Ru, a line moved by 0.02 eV on average and 0.07 at most with the holes twice as far apart, at the same coverage (6 holes, in PBEsol); by 0.01 eV on average and 0.02 at most with a finer k-mesh (6 holes, in PBEsol); by 0.04 eV on average and 0.14 at most with a cutoff of 600 eV and exact projectors (6 holes, in r²SCAN). At the top of a tall species the holes' distance moved one by 0.11 eV. No thicker slab of a metal was tested. No shift of a surface species from a free molecule was checked against measurements, and such a one also has the error of the face's vacuum level. The lines are for this coverage, and include the field of the species in the other cells. In three PBEsol tests outside metals, a quarter of the coverage moved a line by 0.14 to 0.37 eV, or 14 to 27% of the species' change to the vacuum level. A line also depends on its structure: bonds 0.02 Å shorter moved one molecule's Hf 4f by 0.22 eV.", "substrate": {"about": "Its own lines are of a hole in a supercell of 36 atoms of the bulk crystal, at the slab's calculated lattice. The scales' crystals have lattices of their own, so even a pure metal's line can differ a little from the one that sets its scale.", "binding_energy_eV": {"Co 2p3/2": {"r²SCAN": 778.42, "RPBE": 778.29, "PBEsol": 778.35}}, "clean_face's_work_function_eV": {"r²SCAN": 5.01, "RPBE": 4.78, "PBEsol": 5.1}, "work_function_with_the_species_in_r²SCAN_eV": 5.8}, "lines": [{"line": "Hf 4f7/2", "atom": "Hf1", "which_is": "Hf in HfF4, bonded to 4 F, and to 2 Co of the surface", "atoms_like_it_with_itself": 1, "bond_lengths_ang": {"F": [1.88, 1.88, 2.01, 2.01], "surface Co": [2.93, 2.95]}, "height_over_the_clean_face's_outermost_heavy_atom_ang": 2.6, "binding_energy_eV": {"r²SCAN": 16.37, "RPBE": 16.23, "PBEsol": 16.1}, "shifts": [{"from": "free HfF4's Hf bonded to 4 F", "eV": {"r²SCAN": -3.82, "RPBE": -3.8, "PBEsol": -3.65}, "initial-state_part_in_r²SCAN_eV": -0.47, "final-state_part_in_r²SCAN_eV": -3.35}], "in_r²SCAN": {"bader_charge_without_and_with_the_hole_e": [2.55, 2.41], "species'_gain_of_bader_electrons_with_the_hole": 0.93, "moment_without_and_with_the_hole_muB": [-0.08, -0.14], "correction_for_the_hole's_images_already_included_eV": -0.03}}, {"line": "F 1s", "atom": "F2", "which_is": "F in HfF4, bonded to Hf, and to Co of the surface", "atoms_like_it_with_itself": 2, "bond_lengths_ang": {"Hf": [2.01], "surface Co": [2.09]}, "height_over_the_clean_face's_outermost_heavy_atom_ang": 2.3, "binding_energy_eV": {"r²SCAN": 684.09, "RPBE": 684.08, "PBEsol": 684.14}, "shifts": [{"from": "free HfF4's F bonded to Hf", "eV": {"r²SCAN": -3.5, "RPBE": -3.56, "PBEsol": -3.38}, "initial-state_part_in_r²SCAN_eV": -0.45, "final-state_part_in_r²SCAN_eV": -3.05}], "in_r²SCAN": {"bader_charge_without_and_with_the_hole_e": [-0.74, -0.04], "species'_gain_of_bader_electrons_with_the_hole": 0.42, "correction_for_the_hole's_images_already_included_eV": -0.04}}, {"line": "F 1s", "atom": "F3", "which_is": "F in HfF4, bonded to Hf", "atoms_like_it_with_itself": 2, "bond_lengths_ang": {"Hf": [1.88]}, "height_over_the_clean_face's_outermost_heavy_atom_ang": 3.6, "binding_energy_eV": {"r²SCAN": 684.5, "RPBE": 684.53, "PBEsol": 684.51}, "shifts": [{"from": "free HfF4's F bonded to Hf", "eV": {"r²SCAN": -3.09, "RPBE": -3.11, "PBEsol": -3.0}, "initial-state_part_in_r²SCAN_eV": -0.78, "final-state_part_in_r²SCAN_eV": -2.31}], "in_r²SCAN": {"bader_charge_without_and_with_the_hole_e": [-0.67, 0.03], "species'_gain_of_bader_electrons_with_the_hole": 0.55, "correction_for_the_hole's_images_already_included_eV": -0.18}}, {"line": "Co 2p3/2", "atom": "Co4", "which_is": "surface Co bonded to 9 Co, and to F of the species", "atoms_like_it_with_itself": 2, "bond_lengths_ang": {"Co": "2.45 to 2.52", "species F": [2.09]}, "height_over_the_clean_face's_outermost_heavy_atom_ang": 0.2, "doubt": "The atom has a moment, so its measured line is split by the hole's spin, and this is only about the mean of those parts.", "binding_energy_eV": {"r²SCAN": 778.33, "RPBE": 778.16, "PBEsol": 778.22}, "shifts": [{"from": "the substrate's own line", "eV": {"r²SCAN": -0.09, "RPBE": -0.13, "PBEsol": -0.13}, "initial-state_part_in_r²SCAN_eV": -0.1, "final-state_part_in_r²SCAN_eV": 0.01}], "in_r²SCAN": {"bader_charge_without_and_with_the_hole_e": [0.19, 0.07], "moment_without_and_with_the_hole_muB": [1.91, 0.58], "correction_for_the_hole's_images_already_included_eV": 0.0}}, {"line": "Co 2p3/2", "atom": "Co5", "which_is": "surface Co bonded to 9 Co, and to Hf of the species", "atoms_like_it_with_itself": 2, "bond_lengths_ang": {"Co": "2.35 to 2.49", "species Hf": [2.93]}, "height_over_the_clean_face's_outermost_heavy_atom_ang": -0.1, "doubt": "The atom has a moment, so its measured line is split by the hole's spin, and this is only about the mean of those parts.", "binding_energy_eV": {"r²SCAN": 778.29, "RPBE": 778.16, "PBEsol": 778.19}, "shifts": [{"from": "the substrate's own line", "eV": {"r²SCAN": -0.13, "RPBE": -0.13, "PBEsol": -0.16}, "initial-state_part_in_r²SCAN_eV": -0.17, "final-state_part_in_r²SCAN_eV": 0.04}], "in_r²SCAN": {"bader_charge_without_and_with_the_hole_e": [-0.23, -0.3], "moment_without_and_with_the_hole_muB": [1.74, 0.45], "correction_for_the_hole's_images_already_included_eV": 0.0}}], "agreement_of_the_functionals": {"shifts_whose_sign_they_agree_on": 4, "shifts_whose_sign_they_disagree_on": 0, "other_shifts_within_0.1_eV_of_zero_in_one_or_more": 1, "their_mean_span": "0.11 eV, or 5% of the shifts' mean size"}, "clean_face's_top_atoms'_binding_energies_in_r²SCAN_eV": ["Co bonded to 9 Co, 0.0 Å deep: 778.28", "Co bonded to 12 Co, 1.9 Å deep: 778.47"], "structure": {"about": "In Å, with z along the outward normal. The atoms with lines are numbered, and the rest of the species and the slab's nearest atoms follow.", "cell_ang": [[9.853, 0.0, 0.0], [-4.927, 8.533, 0.0], [0.0, 0.0, 20.0]], "atoms": ["Hf1 0.00 0.00 0.00", "F2 0.03 -1.98 -0.32", "F3 1.56 0.01 1.05", "Co4 0.03 -2.09 -2.41", "Co5 -1.22 0.01 -2.66", "F 0.00 1.99 -0.32", "F -1.56 -0.01 1.06", "Co 0.03 2.11 -2.40", "Co -1.19 -1.43 -4.51", "Co 0.02 0.75 -4.53", "Co -2.46 0.73 -4.54", "Co -3.66 0.01 -2.58", "Co -2.45 2.13 -2.60", "Co -2.44 -2.11 -2.60", "Co 1.27 0.02 -2.66", "Co 2.50 -2.11 -2.60", "Co 0.02 -3.52 -4.47", "Co 1.23 -1.43 -4.51", "Co 1.26 -4.26 -2.59", "Co -1.21 -4.26 -2.59", "Co -1.19 2.85 -4.48", "Co -3.67 -1.41 -4.52", "Co 2.50 2.13 -2.60", "Co -1.21 4.28 -2.60", "Co -3.66 -4.25 -2.60", "Co -2.44 4.99 -4.52", "Co -2.45 -3.55 -4.52"]}, "run_times": ["the ground state of a slab in VASP, in PBEsol and then RPBE and then r²SCAN (69 atoms): 7,462 s on 16 vCPUs (Intel Xeon).", "a core hole of a slab in VASP, in PBEsol and then RPBE and then r²SCAN, 5 runs (69 atoms): 4,276 to 7,853 s each on 16 vCPUs (AMD EPYC, Intel Xeon)."]}